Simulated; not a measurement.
{"formula": "Co2As", "space_group": "Fm-3m", "property": "optical response and colour of a metal", "method": {"name": "r²SCAN", "program": "dft", "known_error": "In our tests on 21 metals, its reflectance near 633 nm missed the measured one by 4 percentage points in the median, but by 19 to 28 in copper, TiN and AuAl₂, and in an earlier test by 38 in VN."}, "notes": ["The spectrum is that of independent particles, without local fields or spin–orbit coupling. The free electrons' damping isn't calculated, but taken as 0.1 eV. The transitions between bands are smeared by 0.1 eV, and their lifetimes, which would smooth peaks and dips, are left out.", "A reflectance is a flat surface's at normal incidence, and the colour is that of its mirror reflection in daylight. They and ε are means over polarisations. The film is free-standing and has that mean ε, and the sunlight is AM1.5G. The sphere is far smaller than the wavelength, and a value for a range is a mean over photon energy. The dip is the lowest clear local minimum from 390 to 750 nm, and its place is only rough.", "The lowest plasmon is taken as the first energy at which ε₁ rises through zero with an ε₂ under 2, or under 5 if that zero is sharp. The strongest peak of energy loss can lie far higher.", "The remaining notes are on the crystal's structure and ground state.", "r²SCAN puts the magnetic metals Cr, Fe and Co too low in energy beside many of their compounds, so one that has been made can seem unstable, most of all where that element is among its competing phases."], "caution": "The crystal's structure or ground state is in some doubt; see the notes after the results.", "structure": {"cell": {"a": 5.328}, "sites": [["Co", "8c", 0.25, 0.25, 0.25], ["As", "4a", 0, 0, 0]], "relaxed_in": "r²SCAN", "starting_structure": "a calculated one from the Alexandria database"}, "values": {"unscreened_plasma_energy_of_free_electrons_eV": 5.38, "lowest_plasmon_eV": 4.88, "interband_onset_eV": null, "width_of_clear_window_above_plasmon_eV": 0.0, "reflectance_percent": {"450 nm": 45, "550 nm": 51, "633 nm": 54, "650 nm": 56}, "permittivity_at_633_nm": {"ε1": -3.2, "ε2": 16}, "dip_in_reflectance": {"wavelength_nm": 430, "reflectance_percent": 43}, "interband_ε2": {"0.5 eV": 21, "0.75 eV": 17, "1 eV": 18, "1.25 eV": 24, "1.5 eV": 27, "2 eV": 15, "3 eV": 14, "5 eV": 5.8}, "plasmonic_quality_−ε1/ε2_at_633_nm": 0.2, "colour_CIELAB": {"L*": 77, "a*": -1, "b*": 6, "C*": 6}, "sunlight_absorbed_by_an_opaque_piece_percent": 43, "daylight_through_a_10_nm_film_percent": 29, "absorption_of_a_small_sphere_in_water_um2_per_um3": {"400 to 700 nm": 18, "700 to 1350 nm": 5.7}, "mean_interband_ε2_from_800_to_2500_nm": 21}, "ground_state": {"method": "r²SCAN", "program": "dft", "energy_above_hull_meV_per_atom": 156, "magnetic_order": "none"}, "notes_on_the_results": {"notes": ["The mean ε₁ first rises through zero at 1.12 eV, but with an ε₂ of 23 that is too damped to count as a plasmon. The lowest zero that is sharp, or has little loss, is the plasmon at 4.88 eV.", "Up to 8 eV, the mean ε₂ of the transitions between bands has local peaks of 28 at 1.6 eV, 19 at 3.9 eV, 6.2 at 5.1 eV and 8.0 at 6.6 eV. It is already over 1 at 0.3 eV, the lowest energy that is looked at, so no onset is given. It is over 1 at the plasmon, so no clear window, in which it would stay under 1, opens there.", "Between 0.5 and 5 eV, a small sphere of it in water absorbs with its most prominent peak at 4.64 eV, where its cross-section for each volume is 96 μm² per μm³ and ε is −2.3 + 4.9i. The sphere's plasmon needs ε₁ near −3.5 and a small ε₂.", "The remaining notes are on the crystal's structure and ground state.", "Another structure of this formula, one built by analogy with a form of Co₂P, in space group Pnma, lies 28 meV per atom below the crystal.", "Another structure of this formula, a measured one (COD 1008517) in space group P-62m, lies 23 meV per atom below the crystal."]}, "run_times": {"this_property": ["r²SCAN single point with independent-particle optics (3 atoms, 12×12×12 k-mesh, 48 bands, k·p interpolation between the k-points): 24 s on 4 vCPUs (Intel Xeon)."]}}